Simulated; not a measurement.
{"material": "amorphous SiO₂/largely crystalline HfO₂ with an oxide layer of 75% Pm and 25% Lu", "family": "dipole layers between amorphous silica and largely crystalline hafnia", "design": {"dopant": "Pm", "codopant": "Lu", "share": 25}, "added_cations_1e14_per_cm2": {"Lu": 1.81, "Pm": 5.44}, "method": "Learned potentials made this structure. NEP89 quenched the two films, and PET-MAD relaxed them, and then, with every mass set to 25 u, melted the middle of the stack at 5000 K, held it at 3200 K for 4.5 ps, cooled it to 1400 K in 9 ps and then to 100 K, and relaxed it. r²SCAN in our DFT code at 500 eV (PAW, Γ point, dipole correction) then relaxed it for up to 12 steps, towards 0.12 eV/Å. Atoms tagged 0 stayed where the potentials put them, and those tagged 2 moved as one body. The undoped stacks' and crystalline oxides' values were calculated beforehand in our DFT code, with the same PAW files. A threshold shift is the vacuum step of a blank, which is the same stack with a layer of HfO₂, less this stack's. The learned potential is poor for open 4f shells, so it melted La in place of Pm, and only the DFT relaxation tells the two apart. There Pm is trivalent, with its 4f electrons held in the core, so their levels are left out of the gap.", "check_against_measurements": "This method missed its check: for six elements, differences between mean shifts were 0.32 V off, where 0.25 was allowed and predicting no change gives 0.44. That supports a large change's direction, and not its size. The other quantities are unchecked. No measured shift was compared for Lu. No measured shift was compared for Pm.", "limits": "There is no silicon channel, gate metal or fixed charge, and the layer was put at the interface by hand. The potentials have no explicit long-range electrostatics. PET-MAD's energies favour large dipoles more than r²SCAN's do, so it probably exaggerates differences between layers. The slab's free faces can set its gap. The melt's height is fixed by an assumed volume for each oxide, which the added thickness mostly repeats.", "note": "This is one small glass. Its step scatters from glass to glass by 0.6 to 1.2 V, depending on the layer, so only the mean of many is a prediction. A state's shares are as our DFT code divides it among the atoms, and another division would give other shares.", "caution": "Some of these results are doubtful; see the notes after them.", "zero_of_the_shifts": "The blank only adds HfO₂ to HfO₂, which should shift nothing, yet its vacuum step lies 0.26 ± 0.05 V from that of the stack with no layer, for an unknown cause. So the zero of these shifts is unsure by about that much, and those from the blank were mostly more negative than the measured ones.", "threshold_shift_of_all_cells_V": {"mean": -0.465, "standard_error": 0.071, "cells": 128, "mean_from_the_stack_with_no_layer": -0.201}, "r2SCAN": {"vacuum_step_hafnia_less_silica_eV": -0.667, "slab_gap_eV": 3.738, "highest_filled_state_shares": {"O": 0.86, "Si": 0.0, "Hf": 0.02, "Lu": 0.1, "Pm": 0.01}, "lowest_empty_state_shares": {"O": 0.52, "Si": 0.47, "Hf": 0.01, "Lu": 0.0, "Pm": 0.01}, "threshold_shift_V": -0.387, "largest_force_left_eV_per_angstrom": 0.255, "dopants": {"Lu": {"effective_coordination_number": 6.27, "oxygen_bond_angstrom": 2.215, "share_of_its_oxygens_on_Si": 0.15, "share_of_its_oxygens_on_Hf": 0.92}, "Pm": {"effective_coordination_number": 5.75, "oxygen_bond_angstrom": 2.399, "share_of_its_oxygens_on_Si": 0.25, "share_of_its_oxygens_on_Hf": 0.71}}, "Si_O_Si_bridges": 44, "oxygens_on_one_Si": 7, "O_O_bonds": 0}, "structure_from_the_learned_potentials": {"cell_angstrom": [10.5, 10.5, 29.0], "elements": "O Si O O O Si Si Si Si O O Si O O Si O O Si O O O Si O O O O O Si Si Si O O O O O Si O Si O Si O O O Si Si O O O Si Si O O Si O Si O O O O O O Si O O Si O O O O O O Si Hf O O Hf O Hf O Hf O O Hf O Hf O O O O O Hf Hf Hf O O Hf O O O Hf O Hf O Hf O O O O Hf Hf Hf Hf O Hf O O O Hf O O O O O Hf O Hf O O O O Hf O O O O Hf O O O O O Hf O O Lu O Pm O O O Pm O Lu O O O O Pm Pm O O Pm Pm O", "tags": "00010110100001111010110111100011010001011100000110011110100001100101011122221121112222111111222122112222111122111222211221212211111221112122221111111111111111111111", "positions_angstrom": [[9.705, 2.914, 5.149], [5.353, 4.503, 6.56], [2.316, 9.972, 5.674], [6.134, 3.584, 10.437], [0.91, 6.389, 7.49], [8.847, 6.313, 11.666], [4.627, 8.715, 13.367], [0.956, 6.766, 5.891], [1.322, 7.14, 11.393], [6.154, 0.969, 7.756], [7.594, 1.298, 5.587], [10.492, 2.656, 8.3], [0.578, 3.699, 7.204], [6.356, 8.956, 9.257], [4.966, 2.667, 11.129], [1.465, 7.315, 9.811], [2.351, 10.074, 9.988], [9.18, 1.547, 5.926], [5.951, 7.812, 13.112], [6.654, 5.392, 6.181], [2.428, 5.992, 11.878], [2.44, 9.83, 11.593], [1.204, 1.643, 8.678], [1.595, 0.558, 12.318], [6.675, 5.914, 15.142], [7.77, 8.318, 14.996], [8.917, 4.639, 11.589], [7.882, 5.614, 7.186], [3.874, 9.891, 6.211], [2.011, 6.292, 8.676], [10.397, 6.68, 11.898], [6.154, 6.252, 9.739], [5.508, 2.968, 6.043], [2.793, 6.532, 19.915], [10.183, 0.298, 5.576], [0.75, 9.684, 6.139], [4.953, 0.424, 5.508], [7.11, 7.563, 9.29], [9.308, 1.839, 7.524], [2.383, 4.55, 11.024], [10.389, 0.058, 10.385], [5.239, 2.072, 12.56], [0.666, 5.363, 5.067], [6.073, 1.426, 6.19], [3.725, 6.947, 6.373], [9.153, 5.271, 6.342], [5.13, 4.514, 8.181], [2.242, 4.893, 9.441], [10.006, 3.506, 11.15], [10.303, 4.247, 5.883], [4.221, 5.457, 5.916], [9.859, 3.356, 9.572], [1.016, 0.071, 9.152], [9.741, 10.412, 13.239], [6.301, 4.715, 9.274], [3.804, 10.355, 7.775], [9.737, 2.118, 11.932], [2.442, 7.147, 5.437], [4.506, 8.368, 6.136], [0.769, 9.697, 7.773], [0.193, 8.203, 5.674], [7.057, 7.143, 14.146], [3.69, 7.727, 14.291], [7.91, 7.113, 7.837], [4.909, 0.551, 8.724], [1.614, 8.528, 12.113], [7.689, 4.542, 8.407], [4.63, 1.418, 10.005], [3.37, 6.848, 7.969], [3.944, 9.444, 12.055], [8.29, 7.243, 10.488], [10.4, 0.604, 11.968], [0.951, 6.63, 23.494], [0.942, 2.628, 21.926], [0.951, 5.154, 22.11], [4.449, 1.376, 23.506], [2.854, 10.061, 16.512], [2.48, 10.214, 18.534], [2.7, 5.48, 23.926], [0.983, 2.451, 19.715], [5.961, 1.403, 19.588], [0.953, 7.732, 15.089], [6.198, 4.04, 22.4], [6.201, 0.228, 23.933], [0.947, 1.373, 23.506], [7.947, 10.407, 22.112], [6.895, 2.408, 15.052], [9.696, 9.053, 20.264], [0.928, 6.342, 18.156], [8.129, 6.423, 13.114], [7.924, 2.49, 19.725], [4.457, 2.784, 19.82], [7.949, 6.629, 23.497], [4.445, 7.877, 21.919], [0.949, 10.408, 22.105], [1.014, 3.647, 15.811], [2.698, 2.67, 23.88], [7.944, 2.63, 21.92], [2.624, 3.868, 20.21], [2.114, 6.329, 14.574], [6.201, 7.92, 23.874], [7.948, 1.378, 23.504], [4.45, 10.405, 22.117], [2.699, 4.038, 22.404], [2.621, 9.052, 20.238], [8.038, 1.018, 18.183], [4.95, 9.94, 14.363], [9.783, 3.725, 20.219], [6.198, 9.291, 22.402], [9.698, 9.294, 22.39], [6.426, 10.27, 18.56], [2.697, 5.264, 18.306], [9.733, 1.302, 20.024], [4.449, 6.624, 23.501], [2.692, 7.922, 23.871], [9.691, 2.674, 23.882], [7.944, 7.879, 21.912], [0.917, 7.575, 19.833], [1.131, 3.699, 18.005], [9.7, 5.485, 23.924], [4.448, 5.153, 22.111], [7.95, 3.726, 18.206], [9.699, 7.925, 23.861], [4.481, 7.721, 19.749], [4.445, 2.626, 21.921], [2.697, 9.291, 22.396], [4.222, 6.836, 17.754], [2.92, 1.37, 19.615], [0.898, 1.004, 18.15], [9.698, 6.503, 20.104], [7.981, 7.574, 19.8], [9.7, 0.23, 23.922], [6.199, 5.478, 23.925], [2.415, 2.248, 15.289], [5.965, 10.37, 16.603], [9.705, 10.352, 18.61], [2.694, 0.228, 23.925], [6.153, 6.586, 19.682], [7.948, 5.157, 22.109], [0.951, 7.879, 21.908], [6.196, 2.671, 23.875], [9.697, 4.042, 22.405], [6.209, 3.793, 20.294], [0.832, 8.939, 18.303], [9.717, 4.979, 18.479], [10.087, 2.293, 15.235], [4.7, 1.748, 14.818], [4.469, 9.363, 18.454], [8.213, 6.469, 18.008], [8.04, 8.979, 18.296], [8.452, 4.016, 14.58], [6.261, 9.059, 20.268], [4.463, 8.792, 16.328], [4.293, 3.887, 18.125], [9.73, 10.021, 16.401], [3.648, 3.623, 11.238], [0.971, 4.785, 14.135], [1.026, 0.275, 15.131], [6.247, 5.255, 17.701], [1.037, 3.842, 11.496], [2.532, 5.255, 16.17], [9.637, 7.574, 16.455], [7.944, 0.273, 15.221], [9.764, 4.93, 16.191]]}, "structure_after_r2SCAN": {"cell_angstrom": [10.5, 10.5, 29.0], "elements": "O Si O O O Si Si Si Si O O Si O O Si O O Si O O O Si O O O O O Si Si Si O O O O O Si O Si O Si O O O Si Si O O O Si Si O O Si O Si O O O O O O Si O O Si O O O O O O Si Hf O O Hf O Hf O Hf O O Hf O Hf O O O O O Hf Hf Hf O O Hf O O O Hf O Hf O Hf O O O O Hf Hf Hf Hf O Hf O O O Hf O O O O O Hf O Hf O O O O Hf O O O O Hf O O O O O Hf O O Lu O Pm O O O Pm O Lu O O O O Pm Pm O O Pm Pm O", "tags": "00010110100001111010110111100011010001011100000110011110100001100101011122221121112222111111222122112222111122111222211221212211111221112122221111111111111111111111", "positions_angstrom": [[9.705, 2.914, 5.149], [5.353, 4.503, 6.56], [2.316, 9.972, 5.674], [6.126, 3.643, 10.432], [0.91, 6.389, 7.49], [8.901, 6.526, 11.629], [4.955, 9.307, 13.191], [0.956, 6.766, 5.891], [1.478, 7.143, 11.365], [6.154, 0.969, 7.756], [7.594, 1.298, 5.587], [10.492, 2.656, 8.3], [0.578, 3.699, 7.204], [6.276, 9.003, 9.186], [4.952, 2.709, 11.061], [1.524, 7.38, 9.772], [2.31, 10.073, 9.99], [9.18, 1.547, 5.926], [6.109, 8.203, 12.904], [6.654, 5.392, 6.181], [2.649, 6.014, 11.566], [2.483, 9.948, 11.596], [1.204, 1.643, 8.678], [1.54, 0.632, 12.262], [6.712, 6.593, 15.172], [7.905, 8.906, 14.724], [8.944, 4.879, 11.462], [7.882, 5.614, 7.186], [3.874, 9.891, 6.211], [2.011, 6.292, 8.676], [10.446, 6.957, 11.734], [6.162, 6.293, 9.702], [5.508, 2.968, 6.043], [2.914, 7.781, 19.602], [10.183, 0.298, 5.576], [0.75, 9.684, 6.139], [4.953, 0.424, 5.508], [7.08, 7.625, 9.262], [9.308, 1.839, 7.524], [2.382, 4.557, 10.9], [10.338, 0.092, 10.331], [5.23, 2.206, 12.512], [0.666, 5.363, 5.067], [6.073, 1.426, 6.19], [3.725, 6.947, 6.373], [9.153, 5.271, 6.342], [5.13, 4.514, 8.181], [2.147, 4.828, 9.314], [9.991, 3.692, 11.112], [10.303, 4.247, 5.883], [4.221, 5.457, 5.916], [9.91, 3.456, 9.532], [0.997, 0.075, 9.138], [9.644, 10.67, 13.142], [6.304, 4.75, 9.267], [3.804, 10.355, 7.775], [9.747, 2.258, 11.808], [2.442, 7.147, 5.437], [4.506, 8.368, 6.136], [0.769, 9.697, 7.773], [0.193, 8.203, 5.674], [7.202, 7.627, 14.023], [3.965, 8.576, 14.274], [7.91, 7.113, 7.837], [4.909, 0.551, 8.724], [1.958, 8.481, 12.18], [7.689, 4.542, 8.407], [4.668, 1.427, 9.99], [3.37, 6.848, 7.969], [4.052, 9.901, 11.969], [8.234, 7.431, 10.477], [10.364, 0.738, 11.86], [1.091, 7.901, 23.106], [1.082, 3.899, 21.538], [1.09, 6.424, 21.722], [4.588, 2.647, 23.118], [3.132, 11.272, 16.059], [2.626, 11.424, 18.101], [2.84, 6.75, 23.538], [1.139, 3.65, 19.304], [6.036, 2.623, 19.17], [1.13, 9.146, 15.006], [6.338, 5.31, 22.012], [6.34, 1.499, 23.544], [1.087, 2.644, 23.118], [8.086, 11.678, 21.724], [6.956, 2.996, 14.747], [9.847, 10.308, 19.867], [1.071, 7.579, 17.835], [8.221, 6.703, 13.106], [8.093, 3.735, 19.32], [4.585, 3.973, 19.449], [8.089, 7.9, 23.109], [4.585, 9.148, 21.53], [1.088, 11.679, 21.716], [1.258, 4.835, 15.398], [2.837, 3.941, 23.492], [8.084, 3.9, 21.532], [2.755, 5.093, 19.85], [2.181, 7.64, 14.474], [6.341, 9.19, 23.486], [8.088, 2.649, 23.116], [4.59, 11.675, 21.729], [2.838, 5.309, 22.016], [2.722, 10.326, 19.85], [8.147, 2.222, 17.927], [5.53, 10.53, 14.064], [9.834, 4.95, 19.814], [6.338, 10.562, 22.014], [9.838, 10.565, 22.002], [6.566, 11.461, 18.208], [2.812, 6.445, 18.024], [9.938, 2.533, 19.591], [4.589, 7.895, 23.113], [2.832, 9.193, 23.483], [9.831, 3.945, 23.494], [8.084, 9.15, 21.523], [1.051, 8.839, 19.46], [1.277, 4.889, 17.675], [9.84, 6.755, 23.536], [4.588, 6.424, 21.723], [8.105, 4.847, 17.591], [9.839, 9.196, 23.473], [4.596, 8.952, 19.432], [4.585, 3.896, 21.533], [2.837, 10.561, 22.008], [4.42, 7.996, 17.484], [3.026, 2.604, 19.159], [1.029, 2.181, 17.616], [9.854, 7.75, 19.766], [8.133, 8.794, 19.448], [9.84, 1.501, 23.534], [6.339, 6.749, 23.537], [2.59, 3.326, 14.969], [6.086, 11.384, 16.28], [9.825, 11.559, 18.184], [2.834, 1.498, 23.537], [6.285, 7.839, 19.438], [8.088, 6.428, 21.721], [1.091, 9.15, 21.52], [6.336, 3.941, 23.487], [9.837, 5.312, 22.017], [6.399, 5.045, 19.826], [0.98, 10.168, 17.868], [9.891, 6.221, 18.1], [10.306, 3.469, 14.966], [4.766, 2.373, 14.685], [4.574, 10.561, 18.138], [8.317, 7.632, 17.709], [8.178, 10.157, 17.925], [8.365, 4.716, 15.213], [6.403, 10.311, 19.907], [4.643, 9.772, 16.091], [4.434, 5.104, 17.806], [9.633, 11.175, 16.022], [3.559, 3.522, 11.061], [1.331, 6.025, 13.799], [1.04, 1.43, 15.02], [6.328, 6.464, 17.613], [1.006, 4.032, 11.543], [2.658, 6.444, 15.966], [9.732, 8.763, 16.161], [7.844, 0.878, 14.59], [10.073, 6.196, 15.879]]}, "notes_on_the_results": {"known_limit": "Where our DFT code holds a lanthanide's 4f shell in the core, it uses pslibrary's PAW files with an added f projector. That projector was set by agreement with VASP, so a repeat in VASP isn't wholly independent. "}, "run_times": ["melt and quench of 2 cells with the learned potential PET-MAD, 64 runs (164 atoms): 3,929 to 6,379 s each on 4 vCPUs (AMD EPYC).", "r²SCAN relaxation in our DFT code, 128 runs (164 atoms): 197 to 1,053 s each on 16 vCPUs (AMD EPYC, Intel Xeon).", "HSE06 single point in our DFT code, 4 runs (164 atoms): 778 to 956 s each on 16 vCPUs (AMD EPYC, Intel Xeon)."]}